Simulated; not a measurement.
{"formula": "K3AgNp2S6", "space_group": "C2/m", "property": "refractive index and optical absorption", "method": {"name": "r²SCAN+rVV10 by independent particles, moved to HSE06's gap, without excitons, local fields, phonons or spin–orbit coupling", "program": "dft", "known_error": "We have no test on magnets, and in our tests on 54 other crystals with direct gaps over 1.2 eV, it missed the refractive index measured below the gap by 3% on average."}, "notes": ["Spin–orbit coupling, which is left out, splits a partly filled f shell, and may change the gap and this spectrum markedly.", "The onsets share the error of HSE06's gap. We have no test on such magnets, and in our tests on four magnetic dioxides of actinides HSE06 missed the measured gap by 0.3 eV on average.", "The remaining notes are on the crystal's structure and ground state.", "A partly filled 5f shell has several states in r²SCAN, and a calculation can end in one that is up to 0.1 eV per atom above the lowest, with another gap and another ranking of the magnetic orders.", "The ground state's moments on neptunium are the spins alone, without the orbital moments that spin–orbit coupling brings. The real moments on neptunium, and their order, may be quite different, or they may vanish.", "r²SCAN puts the filled 5f levels of neptunium too high and the empty ones too low, so the real gap may be much wider than r²SCAN's.", "r²SCAN+rVV10 can choose the wrong magnetic order, or give one to a crystal that really has none."], "caution": "Some of these results are doubtful; see the notes after them.", "structure": {"cell": {"a": 6.97, "b": 12.087, "c": 7.609, "beta": 107.5}, "sites": [["K", "2a", 0, 0, 0], ["K", "4g", 0, 0.3435, 0], ["Ag", "2d", 0, 0.5, 0.5], ["Np", "4h", 0, 0.1676, 0.5], ["S", "4i", 0.2172, 0, 0.7018], ["S", "8j", 0.2459, 0.323, 0.7081]], "relaxed_in": "r²SCAN+rVV10", "starting_structure": "a calculated one from the Alexandria database"}, "values": {"refractive_index_at_long_wavelengths": 2.3, "electronic_permittivity": 5.3, "refractive_index_at_589_nm": 2.71, "refractive_index_at_589_nm_by_polarisation": {"perpendicular to the ab plane": 2.26, "along b": 2.69, "along a": 3.12}, "birefringence_at_long_wavelengths": 0.259, "birefringence_at_589_nm": 0.867, "abbe_number": null, "onset_of_direct_absorption_at_1_per_μm_eV": 2.15, "onset_above_band_gap_eV": 0.01, "onset_of_direct_absorption_at_10_per_μm_eV": 2.19, "direct_absorption_at_589_nm_per_μm": 0, "efficiency_of_an_ideal_solar_cell_0.5_μm_thick_by_direct_absorption_percent": 19.1}, "ground_state": {"method": "r²SCAN+rVV10", "program": "dft", "energy_above_hull_meV_per_atom": 29, "magnetic_order": "antiferromagnetic"}, "notes_on_the_results": {"notes": ["Every transition is moved up by 1.10 eV, which makes the least direct gap 2.15 eV, as in HSE06. That is also its band gap, to within 0.02 eV.", "The transition across r²SCAN+rVV10's least direct gap is weak: its Kane energy 2|p|²/m is 0.05 eV, as a mean over polarisations. No transition at that point up to 3.0 eV higher has a mean Kane energy of 1 eV. But absorption is strong just above that gap, so the transition across the least direct gap doesn't describe the edge.", "Some polarisation reaches 1 per μm at 2.15 eV, and at 2.41 eV all of them do, a spread of 0.27 eV. The first polarisation lies at 4° from a and the last at 9° from c, 77° apart.", "Up to 9 eV, the mean ε₂, smoothed by 0.1 eV, has peaks of 2.6 at 2.7 eV, 4.3 at 4.8 eV and 5.4 at 6.0 eV.", "The mean index rises by 0.3184 from 656 to 486 nm, for an Abbe number of 5.4, which doesn't count, since the crystal absorbs at or near those wavelengths.", "Sunlight (AM1.5G) offers 11.7 mA/cm² above the band gap of 2.14 eV, of which a film 500 nm thick on a mirror, with no reflection at its front, absorbs 11.3. With only the radiative loss of a perfect absorber with that gap, a film's efficiency would be 19.1%. That is as uncertain as the absorption near the edge.", "The shift exceeds the gap that it corrects, so the strength of the absorption near the edge is uncertain. Where that absorption is strong, the index is uncertain too, even at long wavelengths. In a magnet one shift for all transitions is crude, and those within an ion's own shell, which colour many such crystals, are missing. With Np, spin–orbit coupling could lower the edge by anything from almost nothing to about 1.2 eV, and no value from this spectrum is corrected for that. If p, d or f levels of Np form a band edge, spin–orbit coupling mixes them, which can brighten a weak or forbidden transition, though not one that parity forbids, and can shrink the spread between polarisations. r²SCAN+rVV10 misplaces the f levels of Np, so the transitions from or to them are unreliable."]}, "run_times": {"this_property": ["HSE06 single point with band energies, 2 runs (24 atoms, 12 k-points, bands at 11 k-points, spin-polarised): 8.6 to 13 min each on 32 vCPUs (Intel Xeon).", "PBEsol+U single point, 2 runs (24 atoms, 6 k-points, spin-polarised): 19 s to 4.2 min each on 4 vCPUs (Intel Xeon).", "PBEsol+U search for the lowest filling of the orbitals (24 atoms, 6 k-points, spin-polarised, light settings): 13 min on 4 vCPUs (Intel Xeon).", "r²SCAN+rVV10 single point with independent-particle optics (24 atoms, 90 k-points, 159 empty bands, k·p interpolation between the k-points, spin-polarised): 34 min on 32 vCPUs (Intel Xeon).", "r²SCAN+rVV10 single point with independent-particle optics (24 atoms, 90 k-points, 1 k-point for the optics, 84 empty bands, spin-polarised): 8.2 min on 16 vCPUs (Intel Xeon).", "Together these used 33 vCPU-hours."]}}